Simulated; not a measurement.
{"formula": "Sc2Pd3Ge2", "space_group": "C2/m", "property": "relaxed structure and formation energy", "method": {"name": "r²SCAN", "program": "dft", "known_error": "On alloys and other crystals with few anions or none in our tests, it missed measured formation enthalpies by 0.05 eV per atom and volumes by 1.5% on average. Its competing phases and elements may have used any of our builds. Put on one zero, their energies agreed within 0.13 meV per atom in nine of ten, but about one magnetic run in fifty ended in another state."}, "notes": ["A learned potential took the relaxation's first steps, and DFT finished it. No distortion of lower symmetry was looked for, except any that an order of spins or orbitals brings, so the crystal may be unstable against one.", "The hull is built from a list of measured and predicted phases of these elements, in the same method. Most of those were relaxed by a learned potential and then loosely by DFT, which in a few left the potential's cell as it was.", "In our tests the cohesive energies of 22 transition metals missed by 0.4 eV per atom on average, and a compound carries its elements' errors in proportion.", "The states at the Fermi level are averaged over about 0.1 eV.", "A label such as Pd1 counts that element's sites, in the structure's order.", "The formation energy is relative to hcp Sc (ferromagnetic in r²SCAN, unlike the real metal; the moments lower that metal by about 40 meV per Sc atom), fcc Pd (ferromagnetic in r²SCAN, unlike the real metal; the moments lower that metal by about 10 meV per Pd atom) and diamond Ge.", "Our list of phases has no other structure of this formula, so none was compared."], "structure": {"cell": {"a": 9.786, "b": 4.026, "c": 6.11, "beta": 99.41}, "sites": [["Sc", "4i", 0.3843, 0, 0.6964], ["Pd", "2a", 0, 0, 0], ["Pd", "4i", 0.3095, 0, 0.1378], ["Ge", "4i", 0.1027, 0, 0.6472]], "relaxed_in": "r²SCAN", "before_relaxation": {"source": "a calculated one from the Alexandria database", "space_group": "C2/m", "cell": {"a": 9.836, "b": 4.061, "c": 6.133, "beta": 98.94}, "sites": [["Sc", "4i", 0.3853, 0, 0.6966], ["Pd", "2a", 0, 0, 0], ["Pd", "4i", 0.3082, 0, 0.1395], ["Ge", "4i", 0.1039, 0, 0.6451]]}}, "values": {"formation_energy_eV_per_atom": -0.829, "energy_above_hull_meV_per_atom": 89, "cohesive_energy_eV_per_atom": 4.85, "band_gap_eV": 0.0, "states_at_fermi_level_per_eV_per_atom": 0.38, "unenhanced_sommerfeld_coefficient_mJ_per_K2_per_mol_of_atoms": 0.9, "density_g_per_cm3": 7.75, "volume_Å3_per_atom": 16.96, "magnetic_order": "none", "dimensions_of_bonding": 3, "is_polar": false, "nearest_neighbours_Å": {"Ge–Ge": 2.47, "Pd–Ge": 2.48, "Sc–Ge": 2.72}, "neighbours": {"Sc": "5 Ge (1 at 2.72, 2 at 2.93 and 2 at 2.99 Å), 7 Pd at 2.84 to 3.37 Å and 1 Sc at 3.56 Å", "Pd1": "2 Ge at 2.52 Å (180° apart), 4 Sc at 2.84 Å and 6 Pd (4 at 2.96 and 2 at 3.01 Å) [distorted cuboctahedron]", "Pd2": "2 Ge at 2.48 Å (109° apart), 5 Pd (2 at 2.76, 2 at 2.96 and 1 at 3.01 Å) and 5 Sc at 2.91 to 3.37 Å [1 more Ge at 3.33 Å]", "Ge": "1 Ge at 2.47 Å, 3 Pd (2 at 2.48 and 1 at 2.52 Å) and 5 Sc (1 at 2.72, 2 at 2.93 and 2 at 2.99 Å)"}, "lowest_mixture_of_other_formulas": [{"formula": "ScPdGe", "space_group": "P-62m", "share_of_atoms": 0.75, "formation_energy_eV_per_atom": -0.973, "structure_is_from": "the Materials Project"}, {"formula": "ScPd5Ge", "space_group": "P4/mmm", "share_of_atoms": 0.25, "formation_energy_eV_per_atom": -0.754, "structure_is_from": "Alexandria"}], "energy_above_that_mixture_meV_per_atom": 89}, "notes_on_the_results": {"notes": ["No lower state came from starting with parallel or opposed spins."]}, "run_times": {"relaxation_and_ground_state": ["The learned potential PET-MAD, first guess at the structure, which DFT may not use (7 atoms): 14 s on 4 vCPUs (AMD EPYC).", "r²SCAN single point, 6 runs (7 atoms): from 15 s (72 k-points, spin-polarised) to 35 s (288 k-points, spin-polarised, light settings) on 4 vCPUs (Intel Xeon), summing to 2.3 min.", "r²SCAN single point, 5 runs: from 7 s (7 atoms, 768 k-points) to 33 s (14 atoms, 144 k-points, spin-polarised, light settings) on 16 vCPUs, summing to 68 s.", "r²SCAN relaxation (7 atoms, 300 k-points, 7 steps): 11 s on 16 vCPUs (Intel Xeon).", "r²SCAN single point with band energies (7 atoms, 400 k-points, bands at 546 k-points): 14 s on 16 vCPUs (Intel Xeon).", "Together these used 35 vCPU-minutes."]}}